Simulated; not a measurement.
{"defect": "a vacancy of O", "place": "1.8 Å into the amorphous HfO₂ from interface 2, amorphous InGaZn₄O₇ over amorphous HfO₂", "stack": "amorphous HfO₂ on amorphous InGaZn₄O₇", "series": ["the O vacancy in a stack of amorphous HfO₂ on amorphous InGaZn₄O₇, by its depth at interface 2, amorphous InGaZn₄O₇ over amorphous HfO₂"], "model": "The clean cell has 263 atoms and is 11.0 × 11.0 Å in the plane. It repeats 14 Å of amorphous InGaZn₄O₇ and 12 Å of amorphous HfO₂, with no vacuum. The periodic stack has 14 Å of amorphous InGaZn₄O₇ and 12 Å of amorphous HfO₂, with two abrupt interfaces and no hydrogen. Both glasses were melted and quenched together, with walls to keep their cations from mixing, on the learned potential NEP89, and then annealed on the learned potential PET-MAD, while a restraint kept the layers from polarising along the normal. This one was chosen from 10 that r²SCAN relaxed, by their energies, gaps, built-in fields and odd coordinations. r²SCAN aged it by keeping whichever of 560 local disturbances lowered it, and relaxed its atoms and its period at a fixed area. It is one model of many possible local structures.", "method": "Plane-wave PAW DFT in our DFT code, with waves that fade out about a cutoff of 510 eV and end at 561, the one k-point (¼, ¼, ¼) and 0.01 eV of Gaussian smearing. The meta-GGA r²SCAN and the screened hybrid HSE06 each relaxed all the atoms, at a fixed lattice. The learned potential PET-MAD, which knows no charge, relaxed 34 starts near this site and proposed 4 forms. Rough neutral single points, and then the relaxed states' orbitals, suggested which charges could be stable with the Fermi level between about -0.2 and 4.1 eV on HSE06's scale below. No charge past ±4 was tried, nor past ±2 in a cell that differs from the clean one only by an O atom or an added H. r²SCAN relaxed the likeliest forms, and some that were built by rule, with the charge +2, +1 or 0. In each charge that it held, it also relaxed any new form among the lowest two that another learned potential found from those forms and 32 or more distortions. That search had two rounds, whose starts and forms are counted together, repeats included. The second had more and other distortions, and handed up to twice as many forms to r²SCAN. HSE06 relaxed the lowest of them and further starts, with the charge +2 or 0. Each charge's lowest state was then solved again, in every functional, with a free spin and a search for lower electronic states. A charge counts only if it stays at the defect. Its periodic images are removed by this study's own solution of Komsa and Pasquarello's model, with a Gaussian charge and a fitted dipole between layers of calculated permittivity, lined up at the far atoms. As a check, HSE06 relaxed each state again in a cell of twice the area, without that search. A layer's band edges are calculated apart, in the same functional on a k-mesh, and lined up by the potential at its inner atoms. They are the bulk material's, and lack a thin layer's confinement, though a monolayer's are those of the lone sheet. A crystal's have r²SCAN's shift from spin–orbit coupling, which nothing else has, and a glass's lie in the tails of its bands. No energy has vibrations or temperature.", "known_errors": "Against 10 measured levels of dangling bonds at Si and SiC under SiO₂, HSE06 was 0.58 eV off on average (28% of the gap). That failed our check, as it did no better between like cases than predicting no change. On Si its +1/0 levels were on average 0.31 eV too low (28%), and its 0/−1 levels 0.13 eV too high (12%). On SiC those of a C adatom over a second-layer C, which may not be the measured centre, were 2.01 eV too high (62%). Against 46 measured levels of main-group defects in bulk crystals, placed in the middle of such stacks' channels, HSE06 gave a value for 43, and was 0.13 eV off on average (7% of the gap). That missed our marks, but beat predicting no change between like cases. Against 24 measured levels of transition metals placed likewise, HSE06 was 0.18 eV off on average (13% of the gap). That passed our check. Against 9 measured levels in insulators, which are less surely assigned, HSE06 gave a value for 7, and was 0.54 eV off on average (8% of the insulator's calculated gap), mostly too low. That missed our marks, but beat predicting no change between like cases. Against 36 measured valence offsets at insulators, HSE06 was 0.73 eV off on average (36% of their size), mostly too low. That missed our marks, but beat predicting no change between like cases. HSE06's isotropic hyperfine couplings were a median of 22% from 9 measured ones. That missed our marks, but beat predicting no change between like cases. A 4×4 k-mesh moved r²SCAN's formation energies of seven defects by up to 0.03 eV (about 1%) in a stack on Si that is 12 Å wide, and a Si vacancy's by 0.18 eV (about 5%) in one of 11 Å. The search for forms had one round unless the method says two, and it can miss a lower one, above all in a glass. After one round, a harder search put some charge over 0.1 eV lower in r²SCAN in 18 of 70 random defects, by 0.55 eV on average (19% of those formation energies) and up to 1.3. After two, a third round did so in 8 of 50 others, by 0.47 eV on average (23% of those formation energies) and up to 1.0. A state with fewer than two unpaired electrons had our DFT code's light search for lower electronic states, and its standard one lowered none of 180 such states. In 139 defects, VASP's r²SCAN levels on the same structures differed by 0.02 eV on average (0.8% of the first layer's HSE06 gap).", "notes": ["In HSE06's charge +2 every held start rebonded, so that the defect left the site at which it was made, or spread into the glass.", "In charge +2 the atoms ended in different forms in HSE06 and r²SCAN, so part of their difference is one of structure.", "No vacancy was annealed. An ionic glass can close up around an ionised one, so charge +2 may reach lower forms, which would raise its levels. In two bulk cells of amorphous IGZO, anneals gained 0.5 to 0.9 eV, though much of that may have been the glass's own ageing.", "None of the other charges that were tried gave HSE06 a deep level in that range. This cell can't show a shallow level.", "The defect may have further levels in its own layer's wider gap, since a charge whose orbital lies in the bands of amorphous InGaZn₄O₇ can't be kept on it here."], "conventions": "Edges, levels and orbitals count from each functional's own valence edge of amorphous InGaZn₄O₇, where that layer comes nearest to the defect. A formation energy has the Fermi level there, and exchanges atoms with O₂ molecules. Atoms keep their numbers in the clean stack. The near atoms' places count from the defect's centre, with z across the layers. Each is at its periodic image nearest that, so a bond may cross the cell's edge. An IAO charge is an atom's charge in our DFT code's intrinsic atomic orbitals.", "the_site_in_the_clean_stack_in_HSE06": {"atoms": [{"atom": "O108", "bonds_angstrom": ["Hf 2.037", "Hf 2.102", "Hf 2.212"], "bond_angles_degrees": [105.9, 118.1, 129.9], "iao_charge": -0.8}], "distances_between_its_neighbours_angstrom": [3.3, 3.7, 3.85]}, "band_edges_eV": {"HSE06": {"amorphous InGaZn₄O₇": {"valence": 0.0, "conduction": 2.47}, "amorphous HfO₂": {"valence": 0.03, "conduction": 5.59}}, "HISS": {"amorphous InGaZn₄O₇": {"valence": 0.0, "conduction": 3.4}, "amorphous HfO₂": {"valence": 0.01, "conduction": 6.36}}, "TASK": {"amorphous InGaZn₄O₇": {"valence": 0.0, "conduction": 2.25}, "amorphous HfO₂": {"valence": -0.15, "conduction": 5.16}}, "r²SCAN": {"amorphous InGaZn₄O₇": {"valence": 0.0, "conduction": 1.32}, "amorphous HfO₂": {"valence": -0.08, "conduction": 4.36}}}, "lowest held charges as the Fermi level rises through the gap of amorphous InGaZn₄O₇": {"HSE06": ["+2"], "HISS": ["+2"], "TASK": ["+2"], "r²SCAN": ["+2"]}, "charge_states": [{"charge": "+2", "formation_energy_eV": {"HSE06": -2.82, "HISS": -3.6, "r²SCAN": -0.78}, "in_HSE06": {"net_spin_moment_mu_B": 0, "atoms": [{"atom": "Hf183", "bonds_angstrom": {"O120": 1.986, "O133": 2.08, "O244": 2.096, "O186": 2.143, "O237": 2.191, "O257": 2.217}, "iao_charge": 1.55, "iao_charge_in_the_clean_stack": 1.53}, {"atom": "Hf146", "bonds_angstrom": {"O211": 2.014, "O72": 2.073, "O135": 2.124, "O133": 2.137, "O237": 2.153, "O212": 2.363, "O224": 2.377}, "iao_charge": 1.57, "iao_charge_in_the_clean_stack": 1.58}, {"atom": "Hf179", "bonds_angstrom": {"O209": 2.007, "O229": 2.028, "O253": 2.028, "O242": 2.04, "O237": 2.257, "O198": 2.283}, "iao_charge": 1.5, "iao_charge_in_the_clean_stack": 1.5}, {"atom": "Hf178", "bonds_angstrom": {"O194": 2.031, "O258": 2.05, "O205": 2.052, "O224": 2.113, "O229": 2.13, "O94": 2.346, "O72": 2.387}, "iao_charge": 1.51, "iao_charge_in_the_clean_stack": 1.52}, {"atom": "O237", "bonds_angstrom": {"Hf146": 2.153, "Hf183": 2.191, "Hf179": 2.257, "Hf152": 2.487}, "bond_angles_degrees": [91.4, 92.7, 101.2, 102.8, 117.7, 137.7], "iao_charge": -0.85, "iao_charge_in_the_clean_stack": -0.8}], "distances_across_the_defect_angstrom": {"Hf183–Hf146": 3.36, "Hf183–Hf179": 3.81, "Hf146–Hf179": 4.11}, "new_bonds_angstrom": {"Hf179–O198": 2.28, "Hf183–O237": 2.19}, "broken_bonds_angstrom": {"Hf178–O237": 3.81}, "largest_move_of_a_host_atom_angstrom": {"within 5 Å": 2.07, "beyond": 0.32}, "included_correction_for_periodic_images_eV": 0.16, "near_atoms_angstrom": {"O237": [0.38, -0.2, -0.3], "Hf183": [-0.89, -1.54, 0.88], "Hf146": [-0.92, 0.26, -1.95], "Hf179": [2.17, 0.72, 0.72], "O133": [-1.89, -1.35, -0.94], "O242": [0.93, 2.21, 1.38], "O257": [-1.04, -0.16, 2.61], "O253": [2.47, -1.27, 0.51], "Hf152": [1.71, -2.11, -1.16], "O211": [-2.49, 1.23, -1.13], "O224": [0.01, 2.44, -1.77], "O186": [0.16, -3.04, -0.23], "O212": [0.39, -1.58, -2.63], "Zn45": [0.31, 1.16, 3.01], "O229": [2.55, 1.83, -0.93], "O244": [0.24, -2.52, 2.35], "O198": [2.15, 0.33, 2.97], "O72": [0.14, 0.69, -3.68], "O120": [-2.49, -2.68, 1.15], "Hf178": [1.79, 2.23, -2.89], "O135": [-2.39, -0.16, -3.43], "O209": [3.99, 1.43, 1.18], "O258": [2.63, 0.56, -3.73], "O94": [1.99, 4.28, -1.77], "O194": [0.79, 3.38, -4.23], "O205": [3.56, 3.01, -3.57]}}, "change of HSE06's formation energy in a cell of twice the area, eV": -0.1, "higher_forms_without_the_electronic_search": {"r²SCAN": [{"eV_higher": 0.03, "net_spin_moment_mu_B": 0, "new_bonds_angstrom": {"Hf179–O198": 2.29, "Hf183–O237": 2.21}, "broken_bonds_angstrom": {"Hf178–O237": 3.8}}]}}], "to_add_to_HSE06's_formation_energies_eV": {"with O from amorphous HfO₂ that is in equilibrium with the element Hf": -5.2}, "charges_tried_and_not_held": {"HSE06": {"0": "an electron lay in the stack's own empty states, wholly or in part"}, "r²SCAN": {"+1": "an electron lay in the stack's own empty states, wholly or in part", "0": "an electron lay in the stack's own empty states, wholly or in part"}}, "agreement_of_the_functionals": {"formation_energies_of_one_sign": "1 of 1"}, "run_times": ["r²SCAN relaxation in our DFT code, 7 runs (262 to 263 atoms): 108 to 922 s each on 16 vCPUs (AMD EPYC).", "search of the defect's forms with the learned potential PET-MAD, 2 runs (262 atoms): 173 to 442 s each on 16 vCPUs (AMD EPYC).", "r²SCAN single point with a search for lower states in our DFT code, 2 runs (262 to 263 atoms): 173 to 180 s each on 32 vCPUs (AMD EPYC).", "r²SCAN rough single points on the proposed forms in our DFT code (262 atoms): 74 s on 16 vCPUs (AMD EPYC).", "relaxations with a learned potential, and not DFT, 2 runs (262 atoms): 14 to 16 s each on one shared H100.", "HSE06 relaxation in our DFT code, 3 runs (263 to 526 atoms): 42 to 77 s each on one H200.", "HSE06 single point with a search for lower states in our DFT code (263 atoms): 1,211 s on 32 vCPUs (AMD EPYC).", "HSE06 relaxation in our DFT code, 3 runs (262 atoms): 447 to 1,092 s each on 32 vCPUs (AMD EPYC).", "HSE06 single point with a search for lower states in our DFT code (262 atoms): 58 s on one H200.", "HISS single point with a search for lower states in our DFT code (262 atoms): 93 s on one H100.", "HISS single point with a search for lower states in our DFT code (263 atoms): 1,617 s on 32 vCPUs (AMD EPYC).", "TASK single point with a search for lower states in our DFT code, 2 runs (262 to 263 atoms): 174 to 234 s each on 32 vCPUs (AMD EPYC)."]}